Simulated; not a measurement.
{"formula": "TiNi", "space_group": "Pm-3m", "property": "relaxed structure and ground state", "method": {"name": "rev-vdW-DF2", "program": "VASP 6.6.1", "in_general": "The crystal is relaxed with density functional theory in VASP, a plane-wave PAW code, using rev-vdW-DF2, a nonlocal van der Waals functional, with spin. DFT starts from a learned potential's guess (PET-MAD or PET-OMat) where that lies near the starting structure, and from the starting structure too where the guess goes far. A few collinear magnetic orders are tried wherever a moment survives, and the relaxation keeps the starting symmetry unless such an order lowers it. All this is at 0 K, for perfectly ordered crystals, without zero-point energy, spin–orbit coupling or a Hubbard U. VASP gives the energies, forces and stresses, and our own optimiser moves the atoms and the cell, with the stress corrected for the finite cutoff."}, "structure": {"cell": {"a": 2.988}, "sites": [["Ti", "1a", 0, 0, 0], ["Ni", "1b", 0.5, 0.5, 0.5]], "relaxed_in": "rev-vdW-DF2", "starting_structure": "a calculated one from the Materials Project", "before_relaxation": {"space_group": "Pm-3m", "cell": {"a": 2.988}, "sites": [["Ti", "1a", 0, 0, 0], ["Ni", "1b", 0.5, 0.5, 0.5]]}}, "values": {"volume_Å3_per_atom": 13.34, "density_g_per_cm3": 6.63, "formation_energy_eV_per_atom": -0.374, "band_gap_eV": 0.0, "magnetic_order": "none"}, "notes_on_the_results": {"notes": ["Relaxed TiNi: space group Pm-3m, 2 atoms in the primitive cell, 13.34 Å³ per atom, 6.63 g/cm³", "Neighbours: Ti has 8 Ni at 2.59 Å and 6 Ti at 2.99 Å. Ni has 8 Ti at 2.59 Å and 6 Ni at 2.99 Å.", "Formation energy: −0.374 eV per atom, from ω-Ti (space group P6/mmm; rev-vdW-DF2 puts this form 11 meV per atom lower than hcp Ti) and ferromagnetic fcc Ni (space group Fm-3m).", "Magnetism: no moments. No lower state came from starting with parallel or opposed spins.", "Band gap (rev-vdW-DF2): none, so it is a metal. The density of states at the Fermi level, averaged over about 0.1 eV, is 1.38 per eV per atom."]}, "run_times": {"this_calculation": ["VASP, rev-vdW-DF2 single point, 13 runs (light settings): from 11 s (2 atoms, 2,048 k-points) to 1.8 min (4 atoms, 9×9×9 k-mesh, spin-polarised) on 16 vCPUs, summing to 11 min.", "The learned potential PET-OMat, finite-difference Hessian to precondition DFT's relaxation, 2 runs (2 atoms): 6 to 9 s each on 4 vCPUs (AMD EPYC).", "VASP, rev-vdW-DF2 relaxation, 2 runs (2 atoms, 4 steps): 64 s (4,394 k-points) and 75 s (13×13×13 k-mesh) on 16 vCPUs (AMD EPYC).", "VASP, rev-vdW-DF2 single point with band energies (2 atoms, 1,458 k-points, bands at 146 k-points): 32 s on 16 vCPUs (AMD EPYC).", "Together these used 3.7 vCPU-hours."]}}